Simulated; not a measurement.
{"formula": "AgAu7In2Sb2", "space_group": "C2/m", "property": "optical response and colour of a metal", "method": {"name": "r²SCAN", "program": "dft", "known_error": "In our tests on 21 metals, its reflectance near 633 nm missed the measured one by 4 percentage points in the median, but by 19 to 28 in copper, TiN and AuAl₂, and in an earlier test by 38 in VN."}, "notes": ["The spectrum is that of independent particles, without local fields or spin–orbit coupling. The free electrons' damping isn't calculated, but taken as 0.1 eV. The transitions between bands are smeared by 0.1 eV, and their lifetimes, which would smooth peaks and dips, are left out.", "A reflectance is a flat surface's at normal incidence, and the colour is that of its mirror reflection in daylight. They and ε are means over polarisations. The film is free-standing and has that mean ε, and the sunlight is AM1.5G. The sphere is far smaller than the wavelength, and a value for a range is a mean over photon energy.", "r²SCAN puts the filled d bands of Au too high, so any transitions from them begin too low, in a true metal by some tenths of an eV.", "The lowest plasmon is taken as the first energy at which ε₁ rises through zero with an ε₂ under 2, or under 5 if that zero is sharp."], "structure": {"cell": {"a": 5.761, "b": 5.728, "c": 15.79, "beta": 92.46}, "sites": [["Ag", "2a", 0, 0, 0], ["Au", "2b", 0, 0.5, 0], ["Au", "4i", 0.3426, 0, 0.5753], ["Au", "8j", 0.2345, 0.2499, 0.8638], ["In", "4i", 0.471, 0, 0.741], ["Sb", "4i", 0.1479, 0, 0.411]], "relaxed_in": "r²SCAN", "starting_structure": "a calculated one from the Alexandria database"}, "values": {"unscreened_plasma_energy_of_free_electrons_eV": 5.53, "least_unscreened_plasma_energy_over_polarisations_eV": 3.73, "polarisation_of_plasmon_and_onset": "in the direction in which the crystal conducts best", "lowest_plasmon_eV": null, "interband_onset_eV": null, "reflectance_percent": {"450 nm": 70, "550 nm": 78, "633 nm": 81, "650 nm": 81}, "permittivity_at_633_nm": {"ε1": -22, "ε2": 15}, "interband_ε2": {"0.5 eV": 144, "0.75 eV": 87, "1 eV": 54, "1.25 eV": 38, "1.5 eV": 27, "2 eV": 13, "3 eV": 6.8, "5 eV": 4.2}, "plasmonic_quality_−ε1/ε2_at_633_nm": 1.5, "colour_CIELAB": {"L*": 91, "a*": -1, "b*": 6, "C*": 6}, "sunlight_absorbed_by_an_opaque_piece_percent": 21, "daylight_through_a_10_nm_film_percent": 27, "width_of_hyperbolic_range_eV": 0.0, "absorption_of_a_small_sphere_in_water_um2_per_um3": {"400 to 700 nm": 17, "700 to 1350 nm": 2.0}, "mean_interband_ε2_from_800_to_2500_nm": 63}, "ground_state": {"method": "r²SCAN", "program": "dft", "energy_above_hull_meV_per_atom": 79, "magnetic_order": "none"}, "notes_on_the_results": {"notes": ["The free electrons' plasma energy is 5.53 eV (6.6 along b, 5.9 along a and 3.7 along c). The plasmon is given for light polarised in the direction in which the crystal conducts best. That polarisation's ε₁ first rises through zero at 8.47 eV, but with an ε₂ of 2.2 that is too damped to count as a plasmon. With such a loss a zero counts only if its width is under a fifth of its energy, and this one's width is more than that energy. That polarisation has no plasmon up to 22 eV.", "For light polarised in the direction in which the crystal conducts best, the ε₂ of the transitions between bands is already over 1 at 0.3 eV, the lowest energy that is looked at, so no onset is given.", "At 633 nm, depending on the polarisation, the reflectance runs from 77 to 86%, a contrast of 9 points.", "The absorption of a small sphere of it in water has no strong, clear peak between 0.5 and 5 eV, but rises to 118 μm² per μm³ by 5 eV. The sphere's plasmon needs ε₁ near −3.5 and a small ε₂."]}, "run_times": {"this_property": ["r²SCAN single point with independent-particle optics (12 atoms, 256 k-points, 128-point k-mesh for the optics, 182 bands, k·p interpolation between the k-points): 80 s on 16 vCPUs (Intel Xeon)."]}}